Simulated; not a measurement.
{"property": "capture of carriers at a defect's level", "host": "Hf₀.₅Zr₀.₅O₂ in hafnia's polar orthorhombic form, with Hf and Zr in alternate (001) planes", "formula": "HfZrO4", "space_group": "Pc", "defect": "C on a site of O next to an interstitial H", "symbol": "C_O–H_i", "level": "(+1/0)", "lies_on": "site 1 of O's 4 kinds (1 Hf and 2 Zr at a mean 2.11 Å in the crystal)", "series": ["Capture at the levels of C_O–H_i in Hf₀.₅Zr₀.₅O₂ in hafnia's polar orthorhombic form, with Hf and Zr in alternate (001) planes", "Capture at the (+1/0) level of C_O in Hf₀.₅Zr₀.₅O₂ in hafnia's polar orthorhombic form, with Hf and Zr in alternate (001) planes, alone and with a neighbouring defect", "Capture at the (+1/0) level of H_i in Hf₀.₅Zr₀.₅O₂ in hafnia's polar orthorhombic form, with Hf and Zr in alternate (001) planes, alone and with a neighbouring defect"], "method": "Every value is calculated by DFT, and not measured, in our plane-wave PAW DFT code. Each is under its method's name: the screened hybrid HSE06; DD-r²SCAN, which is r²SCAN with a share of 1/ε∞ = 0.205 of unscreened exact exchange; the middle-range hybrid HISS; or plain r²SCAN, whose gap is too narrow. The cell has 144 sites, on r²SCAN's lattice, with one mean-value k-point and smooth cutoffs centred on 510 eV (HSE06 and HISS) and 540 eV (DD-r²SCAN and r²SCAN). Each charge's start came from a search of many sites, shapes and spins in r²SCAN and HSE06, on an earlier build. HSE06 relaxed those starts. To find two states that a downhill path joins, one charge's structure is then given the other charge and relaxed. Each method relaxed both states at those spins, and followed each along the line through the minima, with closed shells kept unpolarised. Lower electronic states were searched for at both minima's structures, and not at the other points. The points take a looser SCF tolerance than the default, which moved a test's energy by under 0.2 meV. Where the carrier leaves its orbital on the defect, the difference of the two curves is extended as a straight line. Levels have Kumagai and Oba's correction (Phys. Rev. B 89, 195205), and count from that method's own band edges. The ions beyond the cell are added, as a second vibration that a point charge displaces, to the relaxation energies, Huang–Rhys factors, light, barriers and cross-sections. Cross-sections follow Alkauskas, Yan and Van de Walle (Phys. Rev. B 90, 075202), on each method's anharmonic curves. All take HSE06's electron–phonon coupling with the bands within 26 meV of the edge, uncorrected for the cell's charge, and a point charge's Sommerfeld factor at HSE06's harmonic mean mass. That analysis is by our own code. There is no spin–orbit coupling, dispersion term, vibrational entropy or narrowing of the gap by vibrations.", "lab_check": {"result": "This kind missed most of the marks that were set before it was compared with measurements. Only its levels passed. The figures are HSE06's, mostly for Si, Ge and GaN, and no gate oxide or silicon nitride was checked.", "levels": "Passed in HSE06 and DD-r²SCAN, and missed in the other two. 55 of 57 were found, and missed by 0.13 eV on average (10% of the gap), and by up to 0.67. DD-r²SCAN's missed by 0.13, HISS's by 0.18 and r²SCAN's by 0.28. Differences within a host missed by 0.14 eV, which is 90% of their mean size, though those over 0.2 eV had the right sign in 93% of pairs. The only three in oxides (Ga₂O₃ and ZnO) were all about 0.4 eV too shallow (34 to 71% of their depth). HSE06's gaps of GaN and AlN are 8% too narrow, and the other hybrids' 5 to 16% too wide. Oxides' gaps may be further off.", "relaxation_energies": "Missed. 20 were too large by 0.17 eV on average (53% of the measured mean), as an offset and not a factor, and the other hybrids' were larger still. In GaN about 0.07 eV of that comes from how the measured ones are defined. Changes within a host were good to 28%, and those over 0.1 eV had the right sign in 96% of pairs. Ten phonon energies were 37% too low, largely as they leave out the ions beyond the cell.", "light": "Missed. All 16 energies were too low, by 0.45 eV on average (17%; DD-r²SCAN's missed by 12% and HISS's by 11%) and by up to 1.3 in ZnO, though changes over 0.2 eV within a host all had the right sign. Ten widths in GaN were within 11% on average, but their order was unreliable.", "cross_sections": "Missed badly. 30 of 44 got a value. The 16 that release under three times their relaxation energy were off by a median factor of 10, and by up to 10⁵. The other 14 were off by a median factor of about 6,000, and by up to 10¹⁰ or more, nearly all too low, as were all 7 at attractive centres.", "barriers": "Missed. The cross-sections' own had a value for only 11, which missed by 0.02 eV on average, or as much as their size. Of the 16 classical barriers on the curves, 8 were under 0.1 eV, and the rest were 0.12 to 2.3 eV. So a high barrier or a small cross-section here doesn't show that the real capture is slow."}, "known_error": "A random sample, of 69 levels of 25 defects, was repeated in HSE06 in a cell about twice as large, at one k-point. In gaps over 2 eV the levels moved by 0.3% of the gap on average, the relaxation energies by 1.5% of their mean and the barriers by 5% of theirs. In narrower gaps those were 1.3%, 7% and 27%, the last mostly in a few cases. Cross-sections typically moved under twofold, but at worst by over 10⁵ (in Ge). By the later, fuller set of those repeats, about one in nine distances between the minima, and one in seven Huang–Rhys factors, moved by 10% or more. Searching 26 crossings in all coordinates changed their barriers by about 20% of their mean, and lowered 5 by over 0.1 eV. In a small cell, VASP's HSE06 repeated 172 sums of the two relaxation energies to 0.3% of their mean in the wider gaps, and to 0.5% in the narrower. In one more it ended in another electronic state, and was 55% higher. A barrier that rests on an extended curve is rough. Searching 61 defects again, with three times the random moves, found a lower state at 7 of their 183 stable charges (4%).", "definitions": "Q is the mass-weighted distance along the straight line from the higher charge's minimum (x = 0) to the lower's (x = 1). A charge's relaxation energy is its energy at the other's structure above its own minimum. Its phonon energy is from the cell's curvature along Q about that minimum, and its Huang–Rhys factor counts the phonons in its relaxation. A barrier on the curves is the least classical energy at which the two states meet, with the carrier at its band's edge. Tunnelling or a crossing off the line can make a real activation energy far lower, and a repulsive centre's field adds to it. Marcus's is (released − λ)²/4λ, for the mean relaxation energy λ, where the two are within twofold. A capture is inverted if it releases more than the final charge's relaxation energy. Light's energies are vertical ones, between the level and that band's edge. They're given where they lie in the gap and both charges keep the carrier on the defect, and don't show that it glows. A width is at half height, for a Gaussian. It takes one vibration along the line for all those in the cell, and so is narrower than they would give wherever soft and stiff ones both take part. A cross-section is for direct capture by many phonons alone, into one final structure, and is the coefficient over √(3kT/m), with the density-of-states mass. It leaves out capture through excited or hydrogen-like states, other vibrations, Auger capture and light, so a real one can be far larger. The carrier is taken to be in its band, though many oxides trap holes by themselves. A host's atom between the sites, with an empty site beside it, has sometimes just swung aside by about 1 Å, with its bonds whole. A small v is a vacancy.", "notes_with_values_in_HSE06_unless_they_name_another_method": ["In this host HSE06 traps a hole with no defect, about 0.35 eV from its band's edge. So a defect binds one only by as much as its level is deeper than that.", "Some of these results are doubtful; see the notes after them."], "band_gap_eV": {"HSE06": 5.62, "DD-r²SCAN": 6.33, "HISS": 6.49, "r²SCAN": 4.47}, "level_above_valence_band_eV": {"HSE06": 3.3, "DD-r²SCAN": 3.47, "HISS": 3.84, "r²SCAN": 2.29}, "distance_between_the_minima_u½Å": {"HSE06": 4.64, "DD-r²SCAN": 4.63, "HISS": 4.66, "r²SCAN": 4.64}, "longest_move_of_an_atom_Å": {"HSE06": 0.69, "DD-r²SCAN": 0.68, "HISS": 0.7, "r²SCAN": 0.66}, "part_of_each_relaxation_energy_from_ions_beyond_the_cell_eV": 0.29, "states": [{"charge": 1, "net_spin_μB": 0, "structure_in_HSE06": "One H lies between the sites, with 1 C at 1.09 Å and 5 O at 2.07 to 2.47 Å. One C lies 0.82 Å from a 3-fold site of O, with 1 H at 1.09 Å, 1 O at 1.52 Å, 1 Zr at 2.11 Å and 1 Hf at 2.22 Å. Those two atoms are 1.09 Å apart.", "relaxation_energy_eV": {"HSE06": 2.58, "DD-r²SCAN": 2.56, "HISS": 2.79, "r²SCAN": 2.16}, "phonon_energy_meV": {"HSE06": 67, "DD-r²SCAN": 65, "HISS": 70, "r²SCAN": 60}, "Huang_Rhys_factor": {"HSE06": 38.0, "DD-r²SCAN": 38.0, "HISS": 39.0, "r²SCAN": 35.0}}, {"charge": 0, "net_spin_μB": 1, "structure_in_HSE06": "One H lies between the sites, with 1 C at 1.09 Å, 7 O at 2.28 to 2.64 Å, 1 Hf at 2.43 Å and 3 Zr at 2.48 to 2.71 Å. One C lies on a 3-fold site of O, with 1 H at 1.09 Å, 2 Zr at 2.15 to 2.33 Å, 1 Hf at 2.26 Å and 3 O at 2.60 to 2.73 Å. Those two atoms are 1.09 Å apart. Only an atom's twelve nearest neighbours are counted, and others may be as near as the last.", "relaxation_is_a_rough_one_from_an_extended_curve_in": "HSE06, DD-r²SCAN, HISS and r²SCAN", "relaxation_energy_eV": {"HSE06": 3.21, "DD-r²SCAN": 3.15, "HISS": 3.63, "r²SCAN": 3.09}, "phonon_energy_meV": {"HSE06": 37, "DD-r²SCAN": 38, "HISS": 39, "r²SCAN": 36}, "Huang_Rhys_factor": {"HSE06": 82.0, "DD-r²SCAN": 79.0, "HISS": 89.0, "r²SCAN": 81.0}}], "electron_capture": {"reaction": "C_O–H_i(+1) + e⁻ → C_O–H_i(0)", "centre": "attractive", "energy_released_eV": {"HSE06": 2.32, "DD-r²SCAN": 2.86, "HISS": 2.65, "r²SCAN": 2.18}, "barrier_rests_on_an_extended_curve_in": "HSE06, DD-r²SCAN, HISS and r²SCAN", "barrier_on_the_curves_eV": {"DD-r²SCAN": 0.02}, "Marcus's_barrier_eV": {"HSE06": 0.03, "DD-r²SCAN": 0.0, "HISS": 0.02, "r²SCAN": 0.02}, "absorbed_light_that_frees_the_carrier_eV": {"HSE06": 4.9, "DD-r²SCAN": 5.42, "HISS": 5.45, "r²SCAN": 4.34}, "doubts_on_the_cross_section": "A value over 2.4e-14 cm² passes what s-wave scattering allows at 300 K, so it only shows that the capture is very fast.", "direct_multiphonon_cross_section_at_300_K_cm²": {"HSE06": 1.2e-14, "DD-r²SCAN": 4.5e-13, "HISS": 1e-14, "r²SCAN": 1.1e-14}, "its_range_among_the_hybrids_in_decades": 1.7, "in_HSE06": {"coupling_eV_per_u½Å": 0.039, "coupling_taken_at": "C_O–H_i(0)", "Sommerfeld_factor_at_300_K": 9.2, "coefficient_at_300_K_cm³_per_s": 1.1e-07, "cross_section_cm²": {"150 K": 8.9e-15, "450 K": 1.8e-14}, "its_activation_energy_near_300_K_eV": 0.03}}, "hole_capture": {"reaction": "C_O–H_i(0) + h⁺ → C_O–H_i(+1)", "centre": "neutral", "energy_released_eV": {"HSE06": 3.3, "DD-r²SCAN": 3.47, "HISS": 3.84, "r²SCAN": 2.29}, "barrier_on_the_curves_eV": {"DD-r²SCAN": "not found, as the level stops moving", "HISS": "not found, as the level stops moving", "r²SCAN": 0.01}, "Marcus's_barrier_eV": {"HSE06": 0.01, "DD-r²SCAN": 0.03, "HISS": 0.03, "r²SCAN": 0.01}, "emitted_light_eV": {"HSE06": 0.72, "DD-r²SCAN": 0.91, "HISS": 1.05, "r²SCAN": 0.13}, "its_width_at_0_K_eV": {"HSE06": 0.47, "DD-r²SCAN": 0.48, "HISS": 0.49}, "doubts_on_the_cross_section": "In HSE06 the curves cross close to the minimum at which the coupling was taken, where a coupling that is linear in the move vanishes, so the cross-section may be off tenfold or more, mostly by being too small.", "direct_multiphonon_cross_section_at_300_K_cm²": {"HSE06": 4.1e-18}, "in_HSE06": {"coupling_eV_per_u½Å": 0.023, "coupling_taken_at": "C_O–H_i(0)", "Sommerfeld_factor_at_300_K": 1.0, "coefficient_at_300_K_cm³_per_s": 3e-11, "cross_section_cm²": {"150 K": 2.7e-18, "450 K": 7.4e-18}, "its_activation_energy_near_300_K_eV": 0.03}}, "agreement_between_methods": {"the_level_lies": {"in the gap's upper half": "HSE06, DD-r²SCAN, HISS and r²SCAN"}, "the_lower_barrier_on_the_curves_is": {"the electron's": "HSE06", "the hole's": "r²SCAN"}, "the_electron's_capture_is": {"not inverted": "HSE06, DD-r²SCAN, HISS and r²SCAN"}, "the_hole's_capture_is": {"inverted": "HSE06, DD-r²SCAN, HISS and r²SCAN"}, "range_of_λ_among_the_hybrids_as_percent_of_its_mean": 12}, "atoms_in_HSE06": {"orbital_that_takes_the_carrier": "By Löwdin's projections at x = 0.5 and one k-point, which can make like atoms differ, it has 47% on C1 (mostly p), 17% on O1 (mostly p) and 12% on Zr2 (mostly d), and 1% on the half of the atoms that is furthest from the defect.", "bonds_and_near_distances_that_change_most_Å_from_+1_to_0": ["O1–C1 1.518 → 2.604", "Zr2–C1 3.027 → 2.328", "Zr4–C1 3.027 → 3.520", "O1–Hf1 2.975 → 3.375", "Hf3–O1 2.359 → 2.118", "Zr2–H1 2.677 → 2.484"], "columns": "atom | place at x = 0, in Å from the defect's middle | move to x = 1, in Å | moments at x = 0 and 1, in μB | Bader charges likewise", "nearest_atoms": ["H1 | 0.02 -0.37 0.40 | 0.17 0.02 0.09 | 0.00 0.03 | -0.10 -0.09", "C1 | -0.02 0.37 -0.40 | 0.67 -0.07 0.14 | 0.00 0.54 | -0.49 -1.05", "O1 | -1.47 0.82 -0.40 | -0.37 0.24 0.05 | 0.00 0.06 | -1.24 -1.35", "Zr1 | 0.00 2.29 0.48 | -0.09 -0.08 -0.07 | 0.00 0.04 | 2.56 2.62", "Hf1 | 0.21 -0.72 -2.32 | 0.10 0.00 0.07 | 0.00 0.07 | 2.68 2.69", "O2 | -1.31 -1.67 1.63 | 0.01 0.02 -0.01 | 0.00 0.00 | -1.39 -1.39", "O3 | -1.14 -1.81 -0.98 | 0.05 0.12 0.04 | 0.00 0.02 | -1.37 -1.39", "O4 | 1.33 -2.03 1.63 | 0.02 -0.04 0.01 | 0.00 0.00 | -1.39 -1.39", "O5 | -0.59 1.10 2.29 | -0.02 -0.03 -0.02 | 0.00 0.00 | -1.37 -1.38", "O6 | 1.54 -1.89 -0.92 | 0.02 -0.20 -0.02 | 0.00 0.00 | -1.39 -1.39", "Hf2 | 0.28 -0.64 2.90 | 0.02 -0.01 -0.01 | 0.00 0.00 | 2.78 2.77", "Zr2 | 2.67 -0.74 0.42 | -0.04 -0.01 -0.07 | 0.00 0.12 | 2.72 2.67", "Zr3 | -0.06 -3.05 0.35 | 0.01 0.01 0.00 | 0.00 0.00 | 2.74 2.74", "O7 | 1.98 0.38 2.10 | 0.06 -0.06 0.08 | 0.00 0.03 | -1.39 -1.37", "Zr4 | -2.72 -0.77 0.36 | 0.04 0.12 -0.01 | 0.00 0.00 | 2.74 2.74", "Hf3 | -2.33 2.04 -2.23 | -0.02 -0.03 0.06 | 0.00 0.00 | 2.79 2.78"]}, "curves_in_HSE06": {"columns": "x | Q in u½Å | the cell's energy in eV above its own minimum, of C_O–H_i(+1) | of C_O–H_i(0). Brackets mark a point that the curve leaves out, as one charge's electrons are changing their state there or before it, and a dash one that wasn't obtained.", "points": ["-0.35 | -1.62 | 2.680 | (4.865)", "-0.28 | -1.31 | 1.460 | (3.646)", "-0.20 | -0.94 | 0.625 | (2.814)", "-0.16 | -0.72 | 0.328 | (2.518)", "0.00 | 0.00 | 0.000 | (2.187)", "0.17 | 0.77 | 0.191 | (1.981)", "0.33 | 1.55 | 0.570 | 1.399", "0.50 | 2.32 | 0.999 | 0.806", "0.67 | 3.09 | 1.435 | 0.362", "0.83 | 3.86 | 1.868 | 0.092", "1.00 | 4.64 | 2.294 | 0.000", "1.21 | 5.60 | 2.831 | 0.161", "1.39 | 6.45 | (3.482) | 0.656", "1.55 | 7.17 | (4.351) | 1.444", "1.70 | 7.87 | – | 2.638"]}, "host_crystal": {"primitive_cell_Å": ["0.0000 5.0511 0.0000", "-0.0077 0.0000 5.0781", "5.2654 0.0000 -0.0080"], "supercell_matrix": [[-2, 1, -1], [1, -2, -1], [-1, -2, 1]], "nearest_image_Å": 12.5, "means_over_directions_in_r²SCAN": {"optical_permittivity": 4.88, "static_permittivity": 23.6, "mean_longitudinal_optical_phonon_meV": 83}, "masses_of_one_band_and_valley_in_HSE06": {"electron": {"density_of_states": 1.8, "harmonic_mean": 1.8}, "hole": {"density_of_states": 2.5, "harmonic_mean": 1.7}}}, "notes_on_the_results": {"notes_with_values_in_HSE06_unless_they_name_another_method": ["At the other charge's structure C_O–H_i(+1) has a lower electronic state than the one whose values are given: by 0.46 eV in HSE06 (net spin 2 μB), 0.63 eV in DD-r²SCAN (net spin 2 μB), 0.65 eV in HISS (net spin 2 μB) and 0.43 eV in r²SCAN (net spin 2 μB).", "C_O–H_i(0) is never the lowest charge (a negative U), by at least 0.35 eV: +1 and -1 are equal at 2.94 eV from the valence band's edge, though their lowest states and its own aren't all on one kind of site.", "In HSE06 the curves leave out one or more points at or between the minima, from where the energy or slope breaks from their trend, so barriers beyond that are less sure.", "In HSE06, DD-r²SCAN, HISS and r²SCAN an atom moves by over 0.6 Å, so one straight vibration describes the change only roughly.", "In DD-r²SCAN and HISS the level stops moving along the line before it reaches the valence band. An excited state, which an extended curve may follow, or other motions could still take it there, so this doesn't show that holes are captured slowly.", "In HISS and r²SCAN the carrier changes its orbital on the defect between the minima. The curves keep to one orbital, so barriers beyond that change are less sure."]}, "run_times": ["HSE06 relaxation and search for lower electronic states in our DFT code, 3 runs (145 atoms): 29 to 47 s each on one H100.", "HSE06 in our DFT code: both charges' relaxations, the points of both curves, and the searches for lower electronic states (145 atoms): 308 s on one H100.", "HSE06 relaxation of the perfect supercell, and band edges in the primitive cell, in our DFT code (144 atoms): 24 s on one H200.", "HSE06 electron–phonon couplings with the band edges in our DFT code (145 atoms): 113 s on one H100.", "DD-r²SCAN in our DFT code: both charges' relaxations, the points of both curves, and the searches for lower electronic states (145 atoms): 350 s on one H100.", "DD-r²SCAN relaxation of the perfect supercell, and band edges in the primitive cell, in our DFT code (144 atoms): 24 s on one H200.", "HISS in our DFT code: both charges' relaxations, the points of both curves, and the searches for lower electronic states (145 atoms): 402 s on one H100.", "HISS relaxation of the perfect supercell, and band edges in the primitive cell, in our DFT code (144 atoms): 34 s on one H200.", "r²SCAN in our DFT code: both charges' relaxations, the points of both curves, and the searches for lower electronic states (145 atoms): 1,338 s on 32 vCPUs (AMD EPYC 9755).", "r²SCAN relaxation of the perfect supercell, and band edges in the primitive cell, in our DFT code (144 atoms): 17 s on 32 vCPUs (AMD EPYC)."]}